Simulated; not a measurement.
{"formula": "KIrAsO6", "space_group": "P312", "property": "Bader charges", "method": {"name": "r²SCAN, with Bader's analysis of the density", "program": "our DFT code", "known_error": "In our tests on over 100 crystals, our DFT code's and VASP's mean charges of an element differed by 0.01 e in the median, and by about 0.3 e at most, in perchlorates, where our DFT code's match a calculation with all the electrons."}, "notes": ["A Bader charge is not an oxidation state: in a salt it's usually smaller, and in an alloy it also counts how the atoms share the space.", "Our own script averages the atoms' charges, and gives any maximum of the density on a bond between two like atoms of a non-metal or metalloid to those atoms.", "The values leave out spin–orbit coupling.", "The remaining notes are on the crystal's structure and ground state.", "The magnetic orders were compared without spin–orbit coupling, which is strong on Ir, and can change which is lowest.", "r²SCAN can choose the wrong magnetic order, or give one to a crystal that really has none."], "caution": "The crystal's structure or ground state is in some doubt; see the notes after the results.", "structure": {"cell": {"a": 5.017, "c": 6.02}, "sites": [["K", "1a", 0, 0, 0], ["Ir", "1d", "1/3", "2/3", 0.5], ["As", "1f", "2/3", "1/3", 0.5], ["O", "6l", 0.3817, 0.0122, 0.3277]], "relaxed_in": "r²SCAN", "starting_structure": "a calculated one from the Alexandria database"}, "values": {"mean_charges_e": {"K": 0.9, "Ir": 2.25, "As": 2.8, "O": -0.99}, "mean_basin_volumes_Å3": {"K": 20.6, "Ir": 11.0, "As": 6.1, "O": 14.6}}, "ground_state": {"method": "r²SCAN", "program": "our DFT code", "energy_above_hull_meV_per_atom": 54, "magnetic_order": "antiferromagnetic", "kind_of_order_is_decided_in_this_method": false}, "notes_on_the_results": {"notes": ["The basins leave out 4% of the cell, where the density is under 0.001 electrons per bohr³.", "The remaining notes are on the crystal's structure and ground state.", "The magnetic order is undecided, since the states that were compared may fill their orbitals differently.", "Without a U, the gap in r²SCAN of a compound with moments on an open d shell can be several times too narrow."]}, "run_times": {"this_property": ["Our DFT code, r²SCAN single point with Bader charges (18 atoms, 144 k-points, spin-polarised): 36 s on 16 vCPUs (Intel Xeon)."]}}